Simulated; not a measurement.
{"formula": "NaEuTl2", "space_group": "Fm-3m", "property": "plasma frequency and Fermi velocity", "method": {"name": "r²SCAN", "program": "The DFT code and BoltzTraP2 26.3.1", "known_error": "In our tests on 28 metals, its plasma frequencies missed the measured ones by 13% in the median and were mostly too high, most of all in the magnets Fe and FeSn, at 1.7 and 2.6 times the measured."}, "notes": ["BoltzTraP2 interpolated the bands from 585 irreducible k-points. The sums over the Fermi surface are at 300 K, without spin–orbit coupling, averaged over magnetic domains. The plasma frequency is Drude's, unscreened. All electrons are taken to have one mean free path λ, which isn't calculated. Correlations that make electrons heavier are left out.", "These are the figures of the magnetic order that is given, and can change much with that order.", "The remaining notes are on the crystal's structure and ground state.", "r²SCAN puts Eu's filled 4f levels too high, which narrows the gap of a compound of divalent Eu or closes it, and its volume can be 5% too small.", "r²SCAN can choose the wrong magnetic order in a metal."], "caution": "The crystal's structure or ground state is in some doubt; see the notes after the results.", "structure": {"cell": {"a": 7.687}, "sites": [["Na", "4a", 0, 0, 0], ["Eu", "4b", 0.5, 0.5, 0.5], ["Tl", "8c", 0.25, 0.25, 0.25]], "relaxed_in": "r²SCAN", "starting_structure": "a calculated one from the Materials Project"}, "values": {"plasma_frequency_eV": 4.19, "rms_fermi_velocity_1e5_m_per_s": 5.95, "resistivity_times_mean_free_path_1e-16_ohm_m2": 17.8}, "ground_state": {"method": "r²SCAN", "program": "dft", "energy_above_hull_meV_per_atom": 0, "magnetic_order": "antiferromagnetic"}, "notes_on_the_results": {"notes": ["On their own k-mesh, these sums have 0.54 states per eV and atom at the Fermi level.", "The remaining notes are on the crystal's structure and ground state.", "In its magnetic order, a distortion strains the crystal by up to 0.6%, which is averaged out in the structure that is given."]}, "run_times": {"this_property": ["r²SCAN single point with band energies, 7 runs (8 atoms, 392 k-points, spin-polarised): from 11 s (bands at 48 k-points) to 41 s (bands at 320 k-points) on 16 vCPUs, summing to 2.4 min.", "BoltzTraP2, band interpolation and Boltzmann transport, 4 runs (8 atoms): from 19 s (26 bands, 48 irreducible k-points) to 34 s (28 bands, 585 irreducible k-points) on 4 vCPUs (AMD EPYC), summing to 96 s.", "Together these used 45 vCPU-minutes."]}}